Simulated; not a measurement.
{"formula": "Sr2Mg6Sn3", "space_group": "P-62m", "property": "electric field gradients and quadrupole couplings", "method": {"name": "r²SCAN", "program": "dft", "known_error": "In our tests on 74 crystals, 83 quadrupole couplings of various elements lay typically 10% from the measured ones, and within 25% four times in five, though small ones can be far off."}, "notes": ["The gradients are for atoms at rest. Vzz is the tensor's principal value of largest size. A coupling is the size of eQVzz/h, for the isotope's tabulated quadrupole moment Q (Stone, IAEA, INDC(NDS)-0833, 2021). A site's number counts its element's sites in the structure's order.", "Spin–orbit coupling is left out, which can move the gradients at and beside Sn. In our tests it moved some heavy elements' by next to nothing, and Bi's in Bi₂Se₃ by over half."], "caution": "Some of these results are doubtful; see the notes after them.", "structure": {"cell": {"a": 8.683, "c": 4.75}, "sites": [["Sr", "2c", "1/3", "2/3", 0], ["Mg", "3f", 0.1978, 0, 0], ["Mg", "3g", 0.7121, 0, 0.5], ["Sn", "3g", 0.3777, 0, 0.5]], "relaxed_in": "r²SCAN", "starting_structure": "a calculated one from the Alexandria database"}, "values": {"sites": {"Sr": {"Vzz_1e21_V_per_m2": -0.95, "asymmetry": 0.0, "isotope": "87Sr", "quadrupole_coupling_size_MHz": 7.02, "highest_NQR_line_MHz": 1.17}, "Mg1": {"Vzz_1e21_V_per_m2": 0.88, "asymmetry": 0.18, "Vzz_axis": "at right angles to c", "isotope": "25Mg", "quadrupole_coupling_size_MHz": 4.22, "highest_NQR_line_MHz": 1.26}, "Mg2": {"Vzz_1e21_V_per_m2": -1.07, "asymmetry": 0.39, "Vzz_axis": "at right angles to c", "isotope": "25Mg", "quadrupole_coupling_size_MHz": 5.14, "highest_NQR_line_MHz": 1.5}, "Sn": {"Vzz_1e21_V_per_m2": -5.99, "asymmetry": 0.8}}}, "ground_state": {"method": "r²SCAN", "program": "dft", "energy_above_hull_meV_per_atom": 51, "magnetic_order": "none"}, "notes_on_the_results": {"notes": ["At Sr and Sn, a coarser mesh of k-points may change the gradient by up to a quarter, or by 0.04 × 10²¹ V/m² where it is small."]}, "run_times": {"this_property": ["r²SCAN single point with electric field gradients (11 atoms, 896 k-points): 15 s on 16 vCPUs (AMD EPYC).", "r²SCAN single point with electric field gradients (11 atoms, 396 k-points): 40 s on 4 vCPUs (Intel Xeon).", "Together these used 6.7 vCPU-minutes."]}}